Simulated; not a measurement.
{"formula": "Ca3Ga3TaSi2O14", "space_group": "P321", "property": "relaxed structure and ground state", "method": {"name": "AM05", "program": "VASP 6.6.1", "in_general": "The crystal is relaxed with density functional theory in VASP, a plane-wave PAW code, using AM05, a GGA functional, with spin. DFT starts from a learned potential's guess (PET-MAD or PET-OMat) where that lies near the starting structure, and from the starting structure too where the guess goes far. A few collinear magnetic orders are tried wherever a moment survives, and the relaxation keeps the starting symmetry unless such an order lowers it. All this is at 0 K, for perfectly ordered crystals, without zero-point energy, spin–orbit coupling, a Hubbard U or long-range dispersion forces. VASP gives the energies, forces and stresses, and our own optimiser moves the atoms and the cell, with the stress corrected for the finite cutoff."}, "values": {"volume_Å3_per_atom": 12.36, "density_g_per_cm3": 4.62, "band_gap_eV": 4.08, "least_direct_gap_eV": 4.17, "magnetic_order": "none"}, "structure": {"cell": {"a": 8.119, "c": 4.981}, "sites": [["Ca", "3e", 0.4223, 0, 0], ["Ga", "3f", 0.745, 0, 0.5], ["Ta", "1a", 0, 0, 0], ["Si", "2d", "1/3", "2/3", 0.5511], ["O", "2d", "1/3", "2/3", 0.2291], ["O", "6g", 0.0834, 0.2249, 0.2358], ["O", "6g", 0.1538, 0.6768, 0.6922]], "relaxed_in": "AM05", "starting_structure": "a measured one from the Crystallography Open Database", "before_relaxation": {"space_group": "P321", "cell": {"a": 8.108, "c": 4.985}, "sites": [["Ca", "3e", 0.4241, 0, 0], ["Ga", "3f", 0.7457, 0, 0.5], ["Ta", "1a", 0, 0, 0], ["Si", "2d", "1/3", "2/3", 0.5502], ["O", "2d", "1/3", "2/3", 0.2305], ["O", "6g", 0.0849, 0.225, 0.2367], ["O", "6g", 0.1572, 0.6806, 0.6871]]}}, "measured": ["Measured at an unlisted temperature: a = 8.108 Å and c = 4.985 Å (Zeitschrift für Kristallographie - New Crystal Structures 218, 389, 2003; COD 8100499). The relaxed volume is 0.2% larger. In the measured cell, the relaxed fractional coordinates put every atom within 0.04 Å of its measured place."], "notes_on_the_results": {"notes": ["Relaxed Ca₃Ga₃TaSi₂O₁₄: space group P321, 23 atoms in the primitive cell, 12.36 Å³ per atom, 4.62 g/cm³", "Neighbours: Ca has 8 O (4 at 2.34 to 2.37 and 4 at 2.68 to 2.88 Å). Ga has 4 O (2 at 1.84 and 2 at 1.86 Å) [GaO₄ tetrahedron, angles 102 to 127°]. Ta has 6 O at 1.98 Å [TaO₆ octahedron, angles 83 to 102°]. Si has 4 O (1 at 1.60 and 3 at 1.66 Å) [SiO₄ tetrahedron, angles 103 to 115°]. O1 has 1 Si at 1.60 Å and 3 Ca at 2.68 Å. O2 has 1 Ga at 1.84 Å, 1 Ta at 1.98 Å (Ga–O–Ta 116°) and 1 Ca at 2.34 Å. O3 has 1 Si at 1.66 Å, 1 Ga at 1.86 Å (Si–O–Ga 122°) and 2 Ca at 2.37 and 2.88 Å. The shortest Ga–Si distance is 3.08 Å, Ga–Ta 3.24 Å, Ca–Si 3.30 Å, Ca–Ta 3.43 Å, Ga–Ga 3.59 Å and Ca–Ga 3.61 Å.", "Elemental O couldn't be calculated in AM05, so there is no formation energy.", "Magnetism: no moments survive from a start with parallel spins.", "Band gap (AM05): 4.08 eV, indirect, from a point near k = (0, 0, 0.33) to Γ. The least direct gap is 4.17 eV, at Γ. Here k is in the reciprocal axes of the conventional cell."]}, "run_times": {"this_calculation": ["The learned potential PET-MAD, first guess at the structure, which DFT may not use (23 atoms): 10 s on 4 vCPUs (AMD EPYC).", "VASP, AM05 single point, 2 runs (23 atoms): 73 s (72 k-points) and 4.2 min (36 k-points, spin-polarised, light settings) on 32 vCPUs (AMD EPYC).", "The learned potential PET-OMat, finite-difference Hessian to precondition DFT's relaxation (23 atoms): 13 s on 4 vCPUs (AMD EPYC).", "VASP, AM05 relaxation (23 atoms, 36 k-points, 3 steps): 2.9 min on 32 vCPUs (AMD EPYC).", "VASP, AM05 single point with band energies (23 atoms, 36 k-points, bands at 71 k-points): 5.5 min on 32 vCPUs (AMD EPYC).", "Together these used 7.4 vCPU-hours."]}}